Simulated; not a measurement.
{"formula": "Sc3CoNi", "space_group": "Pmmn", "property": "relaxed structure and formation energy", "method": {"name": "r²SCAN", "program": "dft", "known_error": "On magnetic metals in our tests, it missed measured formation enthalpies by 0.08 eV per atom and volumes by 2% on average. Its competing phases and elements may have used any of our builds. Put on one zero, their energies agreed within 0.13 meV per atom in nine of ten, but about one magnetic run in fifty ended in another state."}, "notes": ["A learned potential took the relaxation's first steps, and DFT finished it. No distortion of lower symmetry was looked for, except any that an order of spins or orbitals brings, so the crystal may be unstable against one.", "The hull is built from a list of measured and predicted phases of these elements, in the same method. Most of those were relaxed by a learned potential and then loosely by DFT, which in a few left the potential's cell as it was.", "In our tests the cohesive energies of 22 transition metals missed by 0.4 eV per atom on average, and a compound carries its elements' errors in proportion.", "The states at the Fermi level are averaged over about 0.1 eV.", "A label such as Sc1 counts that element's sites, in the structure's order.", "The formation energy is relative to hcp Sc (ferromagnetic in r²SCAN, unlike the real metal; the moments lower that metal by about 40 meV per Sc atom), ferromagnetic fcc Co (lower in r²SCAN than its usual form) and ferromagnetic fcc Ni.", "Our list of phases has no other structure of this formula, so none was compared.", "r²SCAN puts the magnetic metals Cr, Fe and Co too low in energy beside many of their compounds, so one that has been made can seem unstable, most of all where that element is among its competing phases. In our tests, the formation energies of CoSb, Co₂P, Zr₂Co, HfCo₂, FeGe, FeSi and Cr₃Si lay about 0.1 to 0.2 eV per atom above measured ones, but those of Pt's alloys with Cr or Fe (CrPt₃, FePt, FePt₃ and Fe₃Pt) lay about as far below.", "r²SCAN can give a metal moments that are too large, or that the real one lacks, and can choose the wrong order."], "caution": "Some of these results are doubtful; see the notes after them.", "values": {"formation_energy_eV_per_atom": -0.232, "energy_above_hull_meV_per_atom": 92, "cohesive_energy_eV_per_atom": 4.52, "band_gap_eV": 0.0, "states_at_fermi_level_per_eV_per_atom": 0.29, "unenhanced_sommerfeld_coefficient_mJ_per_K2_per_mol_of_atoms": 0.69, "density_g_per_cm3": 4.74, "volume_Å3_per_atom": 17.68, "magnetic_order": "antiferromagnetic", "kind_of_order_is_decided_in_this_method": true, "net_moment_μB_per_formula_unit": 0.0, "dimensions_of_bonding": 3, "is_polar": false, "nearest_neighbours_Å": {"Co–Ni": 2.31, "Sc–Ni": 2.61}, "neighbours": {"Sc1": "2 Ni at 2.61 Å, 2 Co at 2.63 Å and 8 Sc (4 at 3.10, 2 at 3.11 and 2 at 3.19 Å)", "Sc2": "3 Ni (1 at 2.78 and 2 at 2.89 Å), 3 Co (1 at 2.78 and 2 at 2.84 Å) and 9 Sc at 3.10 to 3.56 Å", "Co": "1 Ni at 2.31 Å and 8 Sc (2 at 2.63, 2 at 2.78 and 4 at 2.84 Å)", "Ni": "1 Co at 2.31 Å and 8 Sc (2 at 2.61, 2 at 2.78 and 4 at 2.89 Å)"}, "lowest_mixture_of_other_formulas": [{"formula": "Sc3Co2Ni", "space_group": "P4/mmm", "share_of_atoms": 0.6, "formation_energy_eV_per_atom": -0.369, "structure_is_from": "Alexandria"}, {"formula": "Sc3Ni", "space_group": "Pnma", "share_of_atoms": 0.4, "formation_energy_eV_per_atom": -0.257, "structure_is_by_analogy": true}], "energy_above_that_mixture_meV_per_atom": 92}, "structure": {"origin_choice": 2, "cell": {"a": 4.19, "b": 7.733, "c": 5.455}, "sites": [["Sc", "2a", 0.25, 0.25, 0.2534], ["Sc", "4e", 0.25, 0.0459, 0.7447], ["Co", "2b", 0.25, 0.75, 0.4562], ["Ni", "2b", 0.25, 0.75, 0.0327]], "relaxed_in": "r²SCAN", "before_relaxation": {"source": "a calculated one from the Alexandria database", "space_group": "Pmmn", "origin_choice": 2, "cell": {"a": 4.174, "b": 7.786, "c": 5.472}, "sites": [["Sc", "2a", 0.25, 0.25, 0.2488], ["Sc", "4e", 0.25, 0.0469, 0.7413], ["Co", "2b", 0.25, 0.75, 0.4672], ["Ni", "2b", 0.25, 0.75, 0.0374]]}}, "notes_on_the_results": {"notes": ["In its magnetic order, a distortion strains the crystal by up to 0.6% and shifts atoms by up to 0.01 Å, which is averaged out in the structure that is given.", "It has no gap, as the valence and conduction bands overlap, by at least 0.29 eV."]}, "run_times": {"relaxation_and_ground_state": ["The learned potential PET-OMat, first guess at the structure, which DFT may not use (10 atoms): 11 s on 4 vCPUs (AMD EPYC).", "r²SCAN single point, 14 runs (10 atoms): from 15 s (240 k-points, light settings) to 58 s (240 k-points, spin-polarised, light settings) on 4 vCPUs (AMD EPYC), summing to 7.5 min.", "r²SCAN single point, 5 runs (spin-polarised): from 24 s (10 atoms, 240 k-points, light settings) to 78 s (20 atoms, 288 k-points) on 16 vCPUs (AMD EPYC), summing to 3.1 min.", "r²SCAN relaxation, 3 runs: from 11 s (10 atoms, 224 k-points, 5 steps) to 55 s (20 atoms, 128 k-points, spin-polarised, 6 steps) on 16 vCPUs (AMD EPYC), summing to 80 s.", "r²SCAN single point with band energies, 3 runs (20 atoms, 288 k-points, spin-polarised): from 70 s (bands at 15 k-points) to 2.1 min (bands at 199 k-points) on 16 vCPUs (AMD EPYC), summing to 4.7 min.", "Together these used 2.9 vCPU-hours."]}}